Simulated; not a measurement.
{"what": "The passage of one Nb atom through monolayer 1H-MoS₂ with two neighbouring S vacancies in the upper face.", "series": ["Metals through monolayer 1H-MoS₂ with two neighbouring S vacancies in the upper face (the metal changes)", "Nb through openings in monolayer 1H-MoS₂ (the opening changes)"], "method": "Plane-wave PAW DFT in our DFT code, with a smooth cutoff about 450 eV, Gaussian smearing of 0.01 eV, a dipole correction and a search for lower electronic states at each minimum and top. Structures, and every value that names no other method, are from r²SCAN+rVV10 on Γ alone, at its own lattice constant. The values of HSE06+rVV10, rev-vdW-DF2, RPBE are single points at those structures, and not their own minima or saddles. HSE06's rVV10 has our DFT code's own fitted damping. RPBE has no dispersion. Each value under energies includes the change that r²SCAN+rVV10 gave on a Γ-centred 3×3 k-mesh. The periodic cell is neutral, with one guest, and the sheet free-standing, with no substrate, metal film or field. Energies are static, with no zero-point or thermal terms, and with collinear spin and no spin–orbit coupling.", "search": "The learned potential PET-MAD-S 1.6 proposed the structures: it dropped the atom on up to ten spots of each face (or of one, where they're alike) and put it at 16 random places in the sheet, all within 2.3 Å of the defect's middle, and relaxed 14 ways through, of which 2 had their minima relaxed in DFT. The minima and tops given here were then relaxed in r²SCAN+rVV10, with every atom free and the cell fixed, the tops by a climbing elastic band. The atom was also dropped into the widest channel in r²SCAN+rVV10 itself. The path is the lowest over all those hops, which may be joined through copies by symmetry. Hops that looked far lower than the highest weren't climbed. No path was tried on which the atom stays behind in place of one of the sheet's, so a lower route may exist.", "lab_check": "The barriers are unchecked, as we found no measured one for a metal's passage through a known opening. Against related measurements, mostly on supported sheets or bulk crystals, r²SCAN+rVV10 missed two of our marks. Taking a top under the free atom's energy plus 0.3 eV as passable, it gave 4 of 5 reported outcomes (3 of them inferred with DFT's help), but not the only one that was blocked, Au at bilayer silica. For K on graphene it gave a binding 46% (0.46 eV) stronger, and a height just over 7% lower, than those on graphite, against marks of 25% and 7%. It met our marks on 6 bond lengths in graphene's holes (1.2% off on average; 4 are EXAFS fits of N-doped carbon powders) and on adatoms' sites and magnetism (5 of 6 right, but not Co's site).", "known_errors": "The search can miss a lower path or minimum. A second one, with other random starts and twice the effort, moved 5 of 58 random cases' barriers by over 0.1 eV: one down by 0.4 eV (53%), and four up by 8 to 14%. Another learned potential led DFT to a barrier over 0.1 eV lower in 2 of 27 (by 4 to 5%), and to such a deeper minimum in 1 of 28 (by 7% of its binding). Cells about twice as large moved 10 barriers by 0.05 eV on average (1.5% of their mean, but 45% of the smallest), and their binding energies by up to 7%, though the cases that depend most on the k-mesh weren't among them. In 4 cases VASP, on the same structures, differed by up to 0.02 eV in the barrier (at most 8%) and up to 0.13 eV in the binding energy (29% of that one).", "definitions": "A minimum counts if the guest has pulled none of the sheet's atoms from its place and lies within 3.1 Å of the defect's axis, or else only where no other was found. A landing is the lowest such one that an atom dropped from that side relaxed into, which can lie within the sheet, or at which the proposed paths stopped at over 2.1 Å from the middle on that side, if the way from there has the same top. A barrier is the path's top over that landing, so it leaves out the energy to get away again afterwards. The binding energy is the free atom's and the empty sheet's, less that of the deepest minimum that counts, which needn't lie on the path. A height is over the sheet's middle plane, as that lies about the atom. The solid metal is bcc Nb.", "empty_sheet": {"cell": "Mo27S52", "unstrained_lattice_constant_A": 3.172, "faces_are_alike": false, "widest_straight_channel_radius_to_the_nuclei_A": 1.65, "cell_moment_muB": {"r²SCAN+rVV10": 0.0, "HSE06+rVV10": 0.0, "rev-vdW-DF2": 0.0, "RPBE": 0.0}, "highest_filled_and_lowest_empty_level_from_the_upper_vacuum_eV": {"r²SCAN+rVV10": [-6.02, -4.98], "HSE06+rVV10": [-6.29, -4.82]}, "about": "This is the lowest form that was found from starts near the plain cut. One whose atoms have hopped to other sites could be lower.", "largest_move_as_the_opening_relaxed_A": 0.29}, "free_atom_moment_muB": {"r²SCAN+rVV10": 5.0, "HSE06+rVV10": 5.0, "rev-vdW-DF2": 5.0, "RPBE": 5.0}, "outcome": "On the way from below the atom meets a trap, out of which it has to climb about 2.9 eV in r²SCAN+rVV10, more than the barrier from that side.", "energies": {"barrier_from_above_eV": {"r²SCAN+rVV10": 3.7, "HSE06+rVV10": 3.63, "rev-vdW-DF2": 3.57, "RPBE": 3.5}, "barrier_from_below_eV": {"r²SCAN+rVV10": 0.71, "HSE06+rVV10": 0.74, "rev-vdW-DF2": 0.17, "RPBE": 0.38}, "binding_energy_eV": {"r²SCAN+rVV10": 6.16, "HSE06+rVV10": 6.36, "rev-vdW-DF2": 6.57, "RPBE": 5.54}, "top_over_the_free_atom_eV": {"r²SCAN+rVV10": -2.46, "HSE06+rVV10": -2.74, "rev-vdW-DF2": -3.0, "RPBE": -2.04}, "deepest_minimum_over_the_solid_metal_eV": {"r²SCAN+rVV10": 0.61}, "top_over_the_solid_metal_eV": {"r²SCAN+rVV10": 4.3}, "deepest_minimum_over_an_adatom_on_the_perfect_sheet_eV": {"r²SCAN+rVV10": -3.5, "HSE06+rVV10": -3.68, "rev-vdW-DF2": -3.6, "RPBE": -3.38}, "top_over_an_adatom_on_the_perfect_sheet_eV": {"r²SCAN+rVV10": 0.2, "HSE06+rVV10": -0.05, "rev-vdW-DF2": -0.03, "RPBE": 0.11}}, "agreement": {"barrier_from_above": "The 4 functionals span 0.20 eV (5% of r²SCAN+rVV10's value), and agree on the sign.", "binding_energy": "The 4 functionals span 1.03 eV (17% of r²SCAN+rVV10's value), and agree on the sign.", "top_over_the_free_atom": "The 4 functionals span 0.96 eV (39% of r²SCAN+rVV10's value), and agree on the sign."}, "rates": {"about": "log₁₀ of the passages a second of an atom at the upper landing, by Arrhenius's law with an assumed, and not calculated, attempt frequency of 10¹³ per second. It leaves out getting away on the far side, and the atom's leaving by easier ways.", "at_100_C": {"r²SCAN+rVV10": -37.0, "HSE06+rVV10": -36.0, "rev-vdW-DF2": -35.2, "RPBE": -34.3, "spread_in_decades": 2.7}, "at_400_C": {"r²SCAN+rVV10": -14.7, "HSE06+rVV10": -14.2, "rev-vdW-DF2": -13.7, "RPBE": -13.2, "spread_in_decades": 1.5}}, "landing_from_above": {"height_A": 1.9, "nearest_neighbours_A": {"Mo": [2.49, 2.63, 2.79], "S": [2.56, 2.67]}, "guest_hirshfeld_moment_muB": 0.2, "guest_bader_charge_e": 0.97, "largest_move_of_a_sheet_atom_A": 0.22, "cell_moment_muB": {"r²SCAN+rVV10": 1.0, "HSE06+rVV10": 1.0, "rev-vdW-DF2": 1.0, "RPBE": 1.0}, "highest_filled_and_lowest_empty_level_from_the_upper_vacuum_eV": {"r²SCAN+rVV10": [-5.24, -4.67], "HSE06+rVV10": [-5.56, -4.53]}}, "landing_from_below": {"height_A": -3.16, "nearest_neighbours_A": {"S": [2.43, 2.43, 2.43], "Mo": [3.16]}, "guest_hirshfeld_moment_muB": 2.59, "guest_bader_charge_e": 1.17, "largest_move_of_a_sheet_atom_A": 0.12, "cell_moment_muB": {"r²SCAN+rVV10": 5.0, "HSE06+rVV10": 5.0, "rev-vdW-DF2": 5.0, "RPBE": 5.0}, "highest_filled_and_lowest_empty_level_from_the_upper_vacuum_eV": {"r²SCAN+rVV10": [-5.41, -4.93], "HSE06+rVV10": [-5.77, -4.78]}}, "top_of_the_path": {"height_A": -2.43, "nearest_neighbours_A": {"S": [2.2, 2.28, 2.37], "Mo": [2.93, 3.03, 3.05]}, "guest_hirshfeld_moment_muB": 0.84, "guest_bader_charge_e": 1.29, "sheet_bonds_opened": ["Mo–S from 2.35 to 3.07 Å"], "largest_move_of_a_sheet_atom_A": 0.53, "cell_moment_muB": {"r²SCAN+rVV10": 1.0, "HSE06+rVV10": 1.0, "rev-vdW-DF2": 1.0, "RPBE": 1.0}, "highest_filled_and_lowest_empty_level_from_the_upper_vacuum_eV": {"r²SCAN+rVV10": [-5.49, -4.91], "HSE06+rVV10": [-5.92, -4.77]}, "energy_of_bending_the_sheet_alone_eV": 2.38}, "path": {"about": "From above to below, in r²SCAN+rVV10, without the finer mesh. Energies count from the landing from above, and the images' include the smearing's entropy.", "steps": [{"minimum_eV": 0.0, "height_A": 1.9, "nearest_neighbours_A": {"Mo": [2.49, 2.63, 2.79], "S": [2.56, 2.67]}}, {"hop": "climbed", "top_eV": 3.27, "images_height_A": [1.9, 1.5, 1.15, 0.71, 0.39, 0.02, -0.11, -0.19, -0.32], "images_eV": [0.0, 1.25, 2.18, 2.95, 3.27, 2.56, 1.38, 0.59, 0.41], "images_cell_moment_muB": [1.0, 1.0, 1.0, 1.0, 1.0, 1.0, 1.0, 1.0, 1.0]}, {"minimum_eV": 0.41, "height_A": -0.32, "nearest_neighbours_A": {"S": [2.4, 2.4, 2.42, 2.48], "Mo": [2.46, 3.06, 3.1, 3.13, 3.17, 3.19, 3.21]}}, {"hop": "climbed", "top_eV": 3.33, "images_height_A": [-0.32, -0.24, -0.44, -0.71, -1.36, -1.56, -1.53, -1.55], "images_eV": [0.41, 0.55, 1.79, 1.9, 2.61, 2.6, 3.33, 2.99], "images_cell_moment_muB": [1.0, 1.0, 1.0, 1.0, 1.0, 1.0, 1.0, 1.0]}, {"minimum_eV": 2.99, "height_A": -1.55, "nearest_neighbours_A": {"S": [2.29, 2.38, 2.53, 2.61], "Mo": [2.45, 2.67, 3.05]}}, {"hop": "climbed", "top_eV": 3.67, "images_height_A": [-1.55, -1.75, -2.08, -2.43, -2.65], "images_eV": [2.99, 3.15, 3.54, 3.67, 3.07], "images_cell_moment_muB": [1.0, 1.0, 1.0, 1.0, 3.0]}, {"minimum_eV": 3.07, "height_A": -2.65, "nearest_neighbours_A": {"S": [2.28, 2.28, 2.35], "Mo": [3.08, 3.09, 3.16]}}, {"hop": "climbed", "top_eV": 3.51, "images_height_A": [-2.65, -2.99, -3.32, -3.37, -3.16], "images_eV": [3.07, 3.3, 3.51, 3.42, 2.97], "images_cell_moment_muB": [3.0, 3.0, 3.0, 3.0, 5.0]}, {"minimum_eV": 2.97, "height_A": -3.16, "nearest_neighbours_A": {"S": [2.43, 2.43, 2.43], "Mo": [3.16]}}], "crosses_this_far_from_the_axis_A": 1.2, "higher_paths_tops_eV": [4.17]}, "structures": {"about": "Cartesian positions in Å, from r²SCAN+rVV10, of the guest and of 24 of the sheet's atoms about its way.", "cell": [[14.276, 8.242, 0.0], [-14.276, 8.242, 0.0], [0.0, 0.0, 17.0]], "empty": ["Mo 2.29 -0.49 -0.14", "S 3.82 -1.36 1.50", "S 3.97 -1.36 -1.61", "S -3.85 1.38 1.53", "S -3.96 1.39 -1.58", "Mo -0.72 -0.41 -0.17", "S 0.77 -1.40 -1.71", "Mo -2.32 2.27 -0.09", "S -0.82 1.36 -1.71", "S -2.33 4.05 1.52", "Mo 0.72 2.22 -0.14", "S 2.13 1.23 1.49", "S 2.38 1.37 -1.64", "S 0.73 3.99 1.50", "S 0.81 4.11 -1.61", "Mo 3.91 2.26 0.03", "Mo -2.32 -3.16 -0.01", "S -0.73 -4.03 1.53", "S -0.78 -4.13 -1.58", "Mo 0.80 -3.15 -0.09", "S 2.34 -4.04 1.52", "Mo -3.89 -0.43 -0.01", "S -2.17 -1.25 1.49", "S -2.34 -1.35 -1.62"], "landing_from_above": ["Nb 0.60 -1.02 1.65", "Mo 2.32 -0.47 -0.26", "S 3.79 -1.39 1.45", "S 4.04 -1.41 -1.66", "S -3.82 1.40 1.49", "S -4.00 1.37 -1.62", "Mo -0.71 -0.43 -0.39", "S 0.83 -1.42 -1.88", "Mo -2.36 2.31 -0.18", "S -0.81 1.46 -1.81", "S -2.34 4.04 1.50", "Mo 0.70 2.20 -0.14", "S 2.00 1.12 1.56", "S 2.37 1.46 -1.65", "S 0.71 3.98 1.50", "S 0.81 4.13 -1.58", "Mo 3.89 2.23 0.06", "Mo -2.33 -3.15 -0.02", "S -0.70 -3.96 1.53", "S -0.82 -4.14 -1.59", "Mo 0.83 -3.14 -0.16", "S 2.35 -4.03 1.49", "Mo -3.88 -0.43 -0.02", "S -2.06 -1.22 1.46", "S -2.46 -1.42 -1.70"], "landing_from_below": ["Nb -0.81 -0.47 -3.23", "Mo 2.32 -0.41 -0.18", "S 3.81 -1.34 1.47", "S 4.00 -1.37 -1.62", "S -3.88 1.40 1.54", "S -4.02 1.38 -1.60", "Mo -0.65 -0.37 -0.08", "S 0.80 -1.41 -1.67", "Mo -2.40 2.29 -0.13", "S -0.82 1.40 -1.67", "S -2.34 4.04 1.51", "Mo 0.81 2.21 -0.18", "S 2.16 1.25 1.50", "S 2.44 1.41 -1.69", "S 0.74 3.98 1.47", "S 0.82 4.15 -1.62", "Mo 3.93 2.27 0.00", "Mo -2.31 -3.19 0.00", "S -0.73 -4.06 1.54", "S -0.82 -4.17 -1.60", "Mo 0.78 -3.23 -0.13", "S 2.33 -4.05 1.51", "Mo -3.92 -0.41 0.00", "S -2.17 -1.25 1.50", "S -2.34 -1.35 -1.56"], "top_of_the_path": ["Nb 0.64 0.28 -2.69", "Mo 2.38 -0.53 -0.31", "S 3.79 -1.36 1.45", "S 4.10 -1.43 -1.66", "S -3.88 1.37 1.56", "S -4.10 1.40 -1.59", "Mo -0.89 -0.13 -0.23", "S 1.00 -1.78 -2.00", "Mo -2.46 2.27 -0.14", "S -1.00 1.63 -1.86", "S -2.36 4.02 1.52", "Mo 0.81 2.20 -0.35", "S 2.15 1.19 1.32", "S 2.54 1.38 -1.82", "S 0.73 3.90 1.39", "S 0.80 4.22 -1.67", "Mo 3.96 2.27 -0.05", "Mo -2.30 -3.14 -0.03", "S -0.72 -4.00 1.53", "S -0.80 -4.19 -1.58", "Mo 0.82 -3.21 -0.13", "S 2.34 -4.04 1.54", "Mo -3.94 -0.42 -0.01", "S -2.14 -1.21 1.47", "S -2.36 -1.30 -1.64"]}, "run_times": ["relaxation with r²SCAN+rVV10 in our DFT code (3 atoms): 6 s on 8 vCPUs (AMD EPYC).", "starting structures, relaxed by the learned potential PET-MAD-S 1.6 (79 atoms): 52 s on 4 vCPUs (AMD EPYC).", "r²SCAN+rVV10 relaxations in our DFT code, with searches for lower electronic states, 28 runs (79 to 80 atoms): 93 to 2,373 s each on 16 vCPUs (AMD EPYC, Intel Xeon).", "a search for resting places and paths, by the learned potential PET-MAD-S 1.6 (80 atoms): 1,450 s on 8 vCPUs (AMD EPYC).", "r²SCAN+rVV10 climbing elastic band in our DFT code, with a search for lower electronic states at its top, 5 runs (80 atoms): 1,241 to 2,815 s each on 16 vCPUs (AMD EPYC, Intel Xeon).", "single points in our DFT code, with searches for lower electronic states, by r²SCAN+rVV10, rev-vdW-DF2, RPBE, 5 runs (1 to 80 atoms): 61 to 1,923 s each on 16 vCPUs (AMD EPYC, Intel Xeon).", "HSE06+rVV10 single point in our DFT code, started from r²SCAN+rVV10's, with searches for lower electronic states, 3 runs (80 atoms): 42 to 83 s each on one H100.", "single points in our DFT code, with searches for lower electronic states, by r²SCAN+rVV10 (79 atoms): 395 s on 16 vCPUs (Intel Xeon).", "HSE06+rVV10 single point in our DFT code, started from r²SCAN+rVV10's, with searches for lower electronic states, 2 runs (1 to 79 atoms): 25 to 31 s each on one H200.", "r²SCAN+rVV10 relaxation of the solid metal in our DFT code (1 atoms): 9 s on 8 vCPUs (AMD EPYC)."]}